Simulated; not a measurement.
{"formula": "MgBeSn2As4", "space_group": "I-4", "property": "relaxed structure and formation energy", "method": {"name": "r²SCAN+rVV10", "program": "dft", "known_error": "On compounds with a large volume per atom in our tests, it missed measured formation enthalpies by 0.06 eV per atom and volumes by 1.7% on average. Its competing phases and elements may have used any of our builds. Put on one zero, their energies agreed within 0.13 meV per atom in nine of ten, but about one magnetic run in fifty ended in another state."}, "notes": ["A learned potential took the relaxation's first steps, and DFT finished it. No distortion of lower symmetry was looked for, except any that an order of spins or orbitals brings, so the crystal may be unstable against one.", "The values with spin–orbit coupling rest on a further run, with no atom moved. All the others leave it out.", "The hull is built from a list of measured and predicted phases of these elements, in the same method. Most of those were relaxed by a learned potential and then loosely by DFT, which in a few left the potential's cell as it was.", "A label such as Sn1 counts that element's sites, in the structure's order.", "Our list of phases has no other structure of this formula, so none was compared.", "With spin–orbit coupling a gap in r²SCAN+rVV10 is usually too narrow, so it needn't be nearer the real one than the gap without."], "caution": "Some of these results are doubtful; see the notes after them.", "structure": {"cell": {"a": 5.787, "c": 11.729}, "sites": [["Mg", "2a", 0, 0, 0], ["Be", "2c", 0, 0.5, 0.25], ["Sn", "2b", 0, 0, 0.5], ["Sn", "2d", 0, 0.5, 0.75], ["As", "8g", 0.2217, 0.273, 0.1341]], "relaxed_in": "r²SCAN+rVV10", "before_relaxation": {"source": "a calculated one from the Open Quantum Materials Database", "space_group": "I-4", "cell": {"a": 5.855, "c": 11.845}, "sites": [["Mg", "2a", 0, 0, 0], ["Be", "2c", 0, 0.5, 0.25], ["Sn", "2b", 0, 0, 0.5], ["Sn", "2d", 0, 0.5, 0.75], ["As", "8g", 0.2192, 0.2744, 0.1346]]}}, "values": {"formation_energy_eV_per_atom": -0.305, "energy_above_hull_meV_per_atom": 23, "cohesive_energy_eV_per_atom": 3.41, "band_gap_eV": 0.92, "gap_is_direct": true, "least_direct_gap_eV": 0.92, "density_g_per_cm3": 4.82, "volume_Å3_per_atom": 24.55, "magnetic_order": "none", "formation_energy_with_spin_orbit_eV_per_atom": -0.304, "band_gap_with_spin_orbit_eV": 0.82, "least_direct_gap_with_spin_orbit_eV": 0.82, "dimensions_of_bonding": 3, "is_polar": false, "nearest_neighbours_Å": {"Be–As": 2.28, "Mg–As": 2.57, "Sn–As": 2.61}, "neighbours": {"Mg": "4 As at 2.57 Å [MgAs₄ tetrahedron, angles 105 to 112°]", "Be": "4 As at 2.28 Å [BeAs₄ tetrahedron]", "Sn1": "4 As at 2.61 Å [SnAs₄ tetrahedron]", "Sn2": "4 As at 2.63 Å [SnAs₄ tetrahedron, angles 105 to 118°]", "As": "1 Be at 2.28 Å, 1 Mg at 2.57 Å and 2 Sn at 2.61 and 2.63 Å"}, "lowest_mixture_of_other_formulas": [{"formula": "BeSnAs2", "space_group": "I-42d", "share_of_atoms": 0.5, "formation_energy_eV_per_atom": -0.255, "structure_is_from": "the Materials Project"}, {"formula": "MgSnAs2", "space_group": "I-42d", "share_of_atoms": 0.5, "formation_energy_eV_per_atom": -0.402, "structure_is_from": "the Materials Project"}], "energy_above_that_mixture_meV_per_atom": 23}, "notes_on_the_results": {"notes": ["Through its 4 As, Mg shares corners with 4 Be and 8 Sn. Through its 4 As, Be shares corners with 4 Mg and 8 Sn. Through its 4 As, each Sn shares corners with 4 Mg, 4 Be and 4 Sn (Sn–As–Sn 104°).", "The formation energy is relative to hcp Mg, hcp Be, grey Sn and grey As.", "No moments survive from a start with parallel spins.", "The band gap is direct, at Γ.", "At its size, the gap in r²SCAN+rVV10 is typically 20 to 40% too narrow, by our tests, and can be under half the real one."]}, "run_times": {"relaxation_and_ground_state": ["The learned potential PET-MAD, first guess at the structure, which DFT may not use (8 atoms): 13 s on 4 vCPUs (AMD EPYC).", "r²SCAN+rVV10 single point, 3 runs (8 atoms): from 7 s (200 k-points) to 14 s (4×4×4 k-mesh, spin-polarised) on 4 vCPUs, summing to 29 s.", "r²SCAN+rVV10 relaxation (8 atoms, 5×5×5 k-mesh, 5 steps): 8 s on 4 vCPUs (AMD EPYC 9R05).", "r²SCAN+rVV10 single point with band energies, 2 runs (8 atoms, 128 k-points): 13 s (bands at 8 k-points) and 27 s (bands at 97 k-points) on 4 vCPUs (Intel Xeon).", "r²SCAN+rVV10+SOC single point with band energies, 2 runs (8 atoms, 75 k-points): 33 s (bands at 8 k-points) and 43 s (with a search for the band edges over many further k-points) on 4 vCPUs (Intel Xeon).", "Together these used 11 vCPU-minutes."]}}